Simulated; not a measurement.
{"formula": "KNaYF5", "space_group": "C2/c", "property": "Bader charges", "method": {"name": "r²SCAN, with Bader's analysis of the density", "program": "our DFT code", "known_error": "In our tests on over 100 crystals, our DFT code's and VASP's mean charges of an element differed by 0.01 e in the median, and by about 0.3 e at most, in perchlorates, where our DFT code's match a calculation with all the electrons."}, "notes": ["A Bader charge is not an oxidation state: in a salt it's usually smaller, and in an alloy it also counts how the atoms share the space.", "Our own script averages the atoms' charges, and gives any maximum of the density on a bond between two like atoms of a non-metal or metalloid to those atoms.", "The remaining notes are on the crystal's structure and ground state.", "The gap of a halide in r²SCAN is typically 25 to 35% too narrow, by our tests."], "structure": {"cell": {"a": 7.282, "b": 10.54, "c": 8.207, "beta": 110.82}, "sites": [["K", "4e", 0, 0.3398, 0.25], ["Na", "4e", 0, 0.6809, 0.25], ["Y", "4a", 0, 0, 0], ["F", "4e", 0, 0.0767, 0.25], ["F", "8f", 0.1067, 0.185, 0.6052], ["F", "8f", 0.1955, 0.4493, 0.9331]], "relaxed_in": "r²SCAN", "starting_structure": "a calculated one from the Alexandria database"}, "values": {"mean_charges_e": {"K": 0.91, "Na": 0.9, "Y": 2.38, "F": -0.84}, "mean_basin_volumes_Å3": {"K": 21.8, "Na": 9.0, "Y": 12.4, "F": 19.6}}, "ground_state": {"method": "r²SCAN", "program": "our DFT code", "energy_above_hull_meV_per_atom": 92, "magnetic_order": "none"}, "notes_on_the_results": {"notes": ["The basins leave out 4% of the cell, where the density is under 0.001 electrons per bohr³."]}, "run_times": {"this_property": ["Our DFT code, r²SCAN single point with Bader charges (16 atoms, 150 k-points): 7 s on 16 vCPUs (Intel Xeon)."]}}